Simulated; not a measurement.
{"formula": "BeSnCl4", "space_group": "Pmn2_1", "property": "Bader charges", "method": {"name": "r²SCAN+rVV10, with Bader's analysis of the density", "program": "our DFT code", "known_error": "In our tests on over 100 crystals, our DFT code's and VASP's mean charges of an element differed by 0.01 e in the median, and by about 0.3 e at most, in perchlorates, where our DFT code's match a calculation with all the electrons."}, "notes": ["A Bader charge is not an oxidation state: in a salt it's usually smaller, and in an alloy it also counts how the atoms share the space.", "Our own script averages the atoms' charges, and gives any maximum of the density on a bond between two like atoms of a non-metal or metalloid to those atoms.", "The values leave out spin–orbit coupling.", "The remaining notes are on the crystal's structure and ground state.", "The gap of a halide in r²SCAN+rVV10 is typically 25 to 35% too narrow, by our tests.", "With spin–orbit coupling a gap in r²SCAN+rVV10 is usually too narrow, so it needn't be nearer the real one than the gap without."], "structure": {"cell": {"a": 8.635, "b": 5.89, "c": 5.973}, "sites": [["Be", "2a", 0, 0.174, 0], ["Sn", "2a", 0, 0.5973, 0.4233], ["Cl", "2a", 0, 0.2049, 0.6647], ["Cl", "2a", 0, 0.8362, 0.0286], ["Cl", "4b", 0.1841, 0.3254, 0.1583]], "relaxed_in": "r²SCAN+rVV10", "starting_structure": "a calculated one from the Alexandria database"}, "values": {"mean_charges_e": {"Be": 1.72, "Sn": 1.38, "Cl": -0.78}, "mean_basin_volumes_Å3": {"Be": 1.8, "Sn": 24.1, "Cl": 31.2}}, "ground_state": {"method": "r²SCAN+rVV10", "program": "our DFT code", "energy_above_hull_meV_per_atom": 41, "magnetic_order": "none"}, "run_times": {"this_property": ["Our DFT code, r²SCAN+rVV10 single point with Bader charges (12 atoms, 150 k-points): 51 s on 4 vCPUs (Intel Xeon)."]}}